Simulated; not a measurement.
{"formula": "Ba2BeAs2", "space_group": "Ibam", "property": "electric field gradients and quadrupole couplings", "method": {"name": "r²SCAN+rVV10", "program": "dft", "known_error": "In our tests on 74 crystals, 83 quadrupole couplings of various elements lay typically 10% from the measured ones, and within 25% four times in five, though small ones can be far off."}, "notes": ["The gradients are for atoms at rest. Vzz is the tensor's principal value of largest size. A coupling is the size of eQVzz/h, for the isotope's tabulated quadrupole moment Q (Stone, IAEA, INDC(NDS)-0833, 2021)."], "caution": "The crystal's structure or ground state is in some doubt; see the notes after the results.", "values": {"sites": {"Ba": {"Vzz_1e21_V_per_m2": -5.24, "asymmetry": 0.58, "isotope": "137Ba", "quadrupole_coupling_size_MHz": 29.9, "highest_NQR_line_MHz": 15.8}, "Be": {"Vzz_1e21_V_per_m2": 0.018, "asymmetry": 0.31, "isotope": "9Be", "quadrupole_coupling_size_MHz": 0.023, "highest_NQR_line_MHz": 0.012}, "As": {"Vzz_1e21_V_per_m2": -5.32, "asymmetry": 0.46, "Vzz_axis": "at 90° to its shortest bond (to Be)", "isotope": "75As", "quadrupole_coupling_size_MHz": 40.0, "highest_NQR_line_MHz": 20.7}}}, "structure": {"cell": {"a": 6.778, "b": 13.286, "c": 6.303}, "sites": [["Ba", "8j", 0.1963, 0.3613, 0], ["Be", "4a", 0, 0, 0.25], ["As", "8j", 0.1855, 0.1002, 0]], "relaxed_in": "r²SCAN+rVV10", "starting_structure": "a guess, made by putting other elements into another crystal's structure, and relaxing or resizing it with learned potentials"}, "ground_state": {"method": "r²SCAN+rVV10", "program": "dft", "energy_above_hull_meV_per_atom": 0, "magnetic_order": "none"}, "notes_on_the_results": {"notes": ["By Löwdin's projections, As's p orbital along the axis of Vzz holds 1.39 electrons, and the two across it 1.24 each on average. These counts move charge from anions to cations, so they compare only between sites with like neighbours, and to about 0.03 electron. In our tests an imbalance of under 0.2 electron followed the gradient poorly.", "The remaining notes are on the crystal's structure and ground state.", "At its size, the gap in r²SCAN+rVV10 is typically 20 to 40% too narrow, by our tests, and can be under half the real one."]}, "run_times": {"this_property": ["r²SCAN+rVV10 single point with electric field gradients (10 atoms, 128 k-points): 42 s on 4 vCPUs (Intel Xeon).", "r²SCAN+rVV10 single point (10 atoms, 128 k-points): 29 s on 4 vCPUs (Intel Xeon).", "Together these used 4.7 vCPU-minutes."]}}